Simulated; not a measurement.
{"formula": "Cu3TiSe4", "space_group": "P-43m", "property": "plasma frequency and Fermi velocity", "method": {"name": "r²SCAN", "program": "The DFT code and BoltzTraP2 26.3.1", "known_error": "In our tests on 28 metals, its plasma frequencies missed the measured ones by 13% in the median and were mostly too high, most of all in the magnets Fe and FeSn, at 1.7 and 2.6 times the measured."}, "notes": ["BoltzTraP2 interpolated the bands from 60 irreducible k-points. The sums over the Fermi surface are at 300 K, without spin–orbit coupling. The plasma frequency is Drude's, unscreened. All electrons are taken to have one mean free path λ, which isn't calculated. Correlations that make electrons heavier are left out."], "values": {"plasma_frequency_eV": 2.13, "rms_fermi_velocity_1e5_m_per_s": 1.83, "resistivity_times_mean_free_path_1e-16_ohm_m2": 21.2}, "structure": {"cell": {"a": 5.629}, "sites": [["Cu", "3c", 0, 0.5, 0.5], ["Ti", "1b", 0.5, 0.5, 0.5], ["Se", "4e", 0.2525, 0.2525, 0.2525]], "relaxed_in": "r²SCAN", "starting_structure": "a calculated one, made by putting other elements into a structure from the Materials Project or the Crystallography Open Database and relaxing it with the learned potential PET-OMat"}, "ground_state": {"method": "r²SCAN", "program": "dft", "energy_above_hull_meV_per_atom": 0, "magnetic_order": "none"}, "notes_on_the_results": {"notes": ["On their own k-mesh, these sums have 1.16 states per eV and atom at the Fermi level."]}, "run_times": {"this_property": ["r²SCAN single point with band energies, 2 runs (8 atoms, 256 k-points): 18 s (bands at 28 k-points) and 25 s (bands at 60 k-points) on 4 vCPUs (Intel Xeon).", "r²SCAN single point with band energies (8 atoms, 256 k-points, bands at 320 k-points): 25 s on 16 vCPUs (AMD EPYC).", "BoltzTraP2, band interpolation and Boltzmann transport, 2 runs (8 atoms, 3 bands): 2 s (28 irreducible k-points) and 2 s (60 irreducible k-points) on 4 vCPUs (Intel Xeon).", "Together these used 9.8 vCPU-minutes."]}}